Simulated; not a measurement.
{"formula": "Sr5Al3F19", "space_group": "I4/m", "property": "phonon spectrum", "method": {"name": "harmonic phonons by finite displacements in r²SCAN", "program": "Our DFT code for the forces and phonopy 4.13 for the interpolation, with our own scripts for the force constants and sums", "known_error": "In our tests of r²SCAN, 11 of 136 crystals with a measured structure had an imaginary mode, and in 7 crystals whose lowest mode was at 20i to 73i cm⁻¹, VASP's lay within 9 cm⁻¹ of it."}, "notes": ["The force constants are from frozen waves at 4 distinct wavevectors, on a superlattice that is at least 14 Å across.", "The LO–TO splitting is from Born charges and ε∞ found by perturbation theory in our DFT code with r²SCAN.", "The optical frequencies at Γ are without the shift of the longitudinal modes.", "The zone's boundary is listed only where a wave doubles the cell.", "The dispersion's lines are in the reciprocal axes of the conventional cell, and run from Γ up to the wave that doubles the primitive cell. A point with * is interpolated, which is least sure for the lowest branches, and can make a real mode imaginary. At ζ = 0 the longitudinal modes have their shift for that direction. Only the lowest and the highest modes are listed, and … stands for the rest.", "A negative frequency is an imaginary one.", "Wavevectors q are in the reciprocal axes of the conventional cell. After ≡ comes the shortest equivalent one.", "The remaining notes are on the crystal's structure and ground state.", "The gap of a halide in r²SCAN is typically 25 to 35% too narrow, by our tests."], "caution": "Some of these results are doubtful; see the notes after them.", "values": {"has_imaginary_modes": true, "most_imaginary_frequency_cm-1": -70, "most_imaginary_at": "q = (1/2, 1/2, 0)", "highest_frequency_cm-1": 747, "optical_frequencies_at_gamma_cm-1": [-69, -69, -40, -40, 56, 56, 59, 63, 65, 66, 69, 69, 85, 88, 92, 93, 96, 96, 98, 98, 101, 108, 108, 108, 108, 117, 117, 119, 119, 120, 120, 124, 124, 127, 138, 138, 144, 144, 144, 144, 146, 150, 151, 153, 156, 157, 160, 160, 161, 161, 166, 166, 169, 176, 176, 176, 176, 178, 181, 185, 185, 194, 195, 198, 207, 210, 211, 211, 215, 218, 218, 218, 223, 223, 229, 231, 231, 235, 235, 239, 239, 241, 260, 263, 265, 270, 270, 296, 307, 314, 319, 319, 322, 322, 325, 335, 335, 338, 341, 341, 349, 352, 352, 353, 356, 361, 361, 366, 366, 367, 380, 391, 391, 392, 394, 394, 399, 404, 408, 410, 410, 412, 414, 414, 429, 432, 432, 439, 443, 449, 461, 470, 473, 473, 476, 548, 560, 569, 569, 572, 573, 573, 573, 576, 593, 594, 594, 617, 619, 630, 630, 630, 630, 643, 653, 673, 679, 679, 715], "highest_longitudinal_frequency_at_gamma_cm-1": 739, "frequencies_at_zone_boundary_cm-1": {"q = (1/2, 1/2, 0)": [-70, -67, -44, 10, 36, 39, 45, 46, 47, 50, 63, 64, 68, 68, 74, 81, 83, 86, 92, 92, 96, 96, 97, 104, 106, 106, 109, 110, 114, 115, 119, 122, 122, 124, 128, 129, 131, 132, 136, 140, 141, 145, 148, 148, 148, 151, 156, 156, 156, 158, 161, 166, 167, 169, 169, 170, 173, 174, 180, 180, 184, 186, 191, 193, 196, 198, 199, 206, 209, 214, 215, 216, 219, 220, 222, 222, 226, 231, 232, 234, 236, 236, 238, 239, 243, 255, 263, 263, 274, 276, 298, 301, 313, 321, 321, 322, 326, 327, 330, 334, 336, 339, 341, 348, 352, 353, 356, 356, 360, 363, 366, 367, 378, 382, 384, 390, 395, 399, 399, 400, 402, 405, 410, 410, 412, 416, 416, 430, 433, 437, 440, 440, 447, 458, 463, 473, 475, 478, 550, 562, 566, 572, 573, 573, 575, 576, 576, 593, 599, 603, 619, 626, 630, 631, 632, 635, 656, 664, 673, 678, 702, 715], "q = (0, 0, 1) ≡ (1, 0, 0)": [-70, -70, 5, 5, 36, 37, 38, 48, 49, 51, 51, 53, 53, 67, 75, 76, 76, 90, 97, 103, 103, 103, 103, 104, 104, 105, 106, 109, 109, 113, 118, 118, 121, 124, 124, 127, 134, 134, 136, 141, 142, 148, 148, 149, 149, 149, 154, 157, 164, 164, 167, 168, 168, 169, 169, 169, 172, 177, 177, 180, 180, 181, 181, 194, 194, 197, 201, 205, 209, 212, 214, 218, 220, 220, 223, 223, 224, 227, 231, 231, 236, 240, 240, 242, 242, 257, 257, 260, 274, 278, 298, 298, 310, 319, 324, 326, 326, 332, 334, 334, 336, 340, 342, 348, 348, 350, 356, 359, 362, 362, 366, 366, 367, 384, 384, 388, 397, 399, 400, 403, 403, 408, 408, 412, 412, 416, 416, 434, 435, 435, 437, 441, 442, 458, 458, 468, 470, 489, 551, 565, 565, 567, 573, 573, 574, 574, 585, 599, 599, 600, 618, 625, 627, 627, 634, 634, 668, 673, 679, 679, 681, 715], "q = (1/2, 0, 1/2)": [-23, 31, 42, 44, 47, 50, 54, 64, 66, 66, 68, 72, 78, 80, 81, 83, 86, 88, 99, 103, 103, 103, 108, 110, 111, 116, 120, 120, 121, 123, 125, 126, 127, 127, 128, 129, 130, 130, 136, 137, 140, 140, 140, 142, 145, 148, 149, 149, 151, 152, 156, 157, 157, 164, 165, 166, 167, 174, 176, 176, 179, 181, 188, 191, 192, 195, 197, 201, 201, 206, 206, 209, 210, 213, 217, 219, 224, 225, 229, 231, 234, 234, 234, 240, 263, 263, 271, 271, 296, 296, 304, 306, 308, 310, 314, 316, 319, 320, 328, 329, 332, 333, 340, 342, 343, 349, 356, 357, 360, 360, 381, 383, 384, 387, 390, 392, 396, 398, 398, 402, 402, 404, 416, 423, 424, 428, 435, 438, 441, 444, 448, 455, 457, 460, 467, 469, 472, 489, 507, 521, 571, 571, 572, 573, 578, 581, 583, 585, 594, 597, 603, 609, 631, 634, 637, 639, 654, 656, 661, 663, 717, 746]}, "dispersion_cm-1": {"(ζ, 0, 0)": {"ζ = 0": [-69, -69, -40, -40, 0, 0, 0, 56, 57, 59, 63, 65, 66, 69, 69, 85, 88, 92, 93, "…", 663, 673, 679, 702, 715], "ζ = 1/2*": [-69, -69, -34, -32, 29, 30, 44, 51, 51, 56, 58, 59, 62, 73, 75, "…", 667, 673, 680, 697, 715], "ζ = 1": [-70, -70, 5, 5, 36, 37, 38, 48, 49, 51, 51, 53, 53, 67, 75, 76, 76, 90, 97, 103, "…", 668, 673, 679, 679, 681, 715]}, "(ζ, ζ, 0)": {"ζ = 0": [-69, -69, -40, -40, 0, 0, 0, 56, 57, 59, 63, 65, 66, 69, 69, 85, 88, 92, 93, "…", 663, 673, 679, 702, 715], "ζ = 1/4*": [-70, -68, -42, -31, 21, 25, 41, 46, 55, 56, 56, 64, 68, 72, 73, "…", 664, 673, 678, 702, 715], "ζ = 1/2": [-70, -67, -44, 10, 36, 39, 45, 46, 47, 50, 63, 64, 68, 68, 74, "…", 664, 673, 678, 702, 715]}, "(0, 0, ζ)": {"ζ = 0": [-69, -69, -40, -40, 0, 0, 0, 56, 56, 60, 65, 66, 68, 69, 69, 85, 88, 92, 93, 96, 96, 98, 98, "…", 643, 653, 674, 679, 679, 739], "ζ = 1/2*": [-18, -18, 46, 46, 53, 54, 54, 63, 63, 69, 69, 70, 71, 74, 80, 90, 90, 91, 98, 102, 103, "…", 642, 660, 663, 663, 717, 747], "ζ = 1": [-70, -70, 5, 5, 36, 37, 38, 48, 49, 51, 51, 53, 53, 67, 75, 76, 76, 90, 97, 103, "…", 668, 673, 679, 679, 681, 715]}}, "density_of_states": {"bin_width_cm-1": 40, "percent_of_modes": [1, 6, 10, 13, 10, 10, 4, 4, 8, 7, 7, 5, 1, 1, 6, 4, 3, 1, 1], "percent_imaginary": 1.7}, "mean_frequency_cm-1": null, "zero_point_energy_meV_per_atom": null, "vibrational_entropy_J_per_K_mol_atoms": null, "isochoric_heat_capacity_J_per_K_mol_atoms": null}, "structure": {"cell": {"a": 14.052, "c": 7.151}, "sites": [["Sr", "4d", 0, 0.5, 0.25], ["Sr", "8h", 0.0544, 0.2178, 0], ["Sr", "8h", 0.2535, 0.4239, 0], ["Al", "4e", 0, 0, 0.2523], ["Al", "8h", 0.1788, 0.6593, 0], ["F", "2a", 0, 0, 0], ["F", "2b", 0, 0, 0.5], ["F", "8h", 0.0728, 0.3831, 0], ["F", "8h", 0.1151, 0.5476, 0], ["F", "8h", 0.2327, 0.2457, 0], ["F", "16i", 0.047, 0.8818, 0.2406], ["F", "16i", 0.0949, 0.7009, 0.1748], ["F", "16i", 0.1051, 0.2441, 0.3276]], "relaxed_in": "r²SCAN", "starting_structure": "a calculated one from the Materials Project"}, "ground_state": {"method": "r²SCAN", "program": "our DFT code", "energy_above_hull_meV_per_atom": 12, "magnetic_order": "none"}, "notes_on_the_results": {"notes": ["There are imaginary modes at 4 of the 4 wavevectors that were calculated. The lowest calculated mode is 70i cm⁻¹ at q = (1/2, 1/2, 0). It has 96% of its kinetic energy on F. F moves furthest. So the crystal would distort at 0 K, unless zero-point motion prevents it. Heat can make such a structure stable, which harmonic phonons can't show.", "The sums over the modes don't count as values, since they need every mode to be real. With every imaginary mode, which is 1.7% of all, taken as a real one of the same size, the sums over the zone give a mean frequency of 289 cm⁻¹, a zero-point energy of 53.7 meV per atom, and at 298 K an entropy of 25.0 and a heat capacity of 20.6 J/(K·mol of atoms). The lowest gap in the spectrum runs from 490 to 507 cm⁻¹."]}, "run_times": {"this_property": ["Our DFT code, r²SCAN single point, 206 runs: from 16 s (54 atoms, 24 k-points) to 2.4 min (108 atoms, 12 k-points) on 16 vCPUs, summing to 3.9 h.", "Our DFT code, r²SCAN DFPT permittivity and Born charges with their ground state (54 atoms, 24 k-points, further k-points of its own for the field's response): 35 s on 16 vCPUs (Intel Xeon).", "phonopy, phonon spectrum and thermal properties from given force constants (54 atoms): 32 s on 4 vCPUs (AMD EPYC).", "phonopy, phonon density of states from given force constants (54 atoms): 13 s on 4 vCPUs (AMD EPYC).", "phonopy, phonon dispersion from given force constants (54 atoms): 3 s on 4 vCPUs (AMD EPYC).", "Together these used 62 vCPU-hours."]}}